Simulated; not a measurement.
{"formula": "C8H13Cl2N5O4Zn", "space_group": "P-1", "property": "band gap", "method": {"name": "HSE06, without phonons or spin–orbit coupling, but for the values that name the coupling", "program": "dft", "known_error": "In our tests on crystals of molecules or rare-gas atoms, HSE06's gap was 2 to 4.6 eV narrower than our G₀W₀'s and 3.8 narrower than one measured band gap, though 0.3 above one edge of absorption."}, "notes": ["Coordinates of k are in the reciprocal axes of the conventional cell."], "structure": {"cell": {"a": 7.65, "b": 8.447, "c": 10.747, "alpha": 99.43, "beta": 106.05, "gamma": 92.9}, "sites": [["Zn", "2i", 0.1613, 0.2021, 0.2148], ["C", "2i", 0.0018, 0.7948, 0.3495], ["C", "2i", 0.0956, 0.0806, 0.8181], ["C", "2i", 0.1021, 0.9439, 0.3718], ["C", "2i", 0.1628, 0.7289, 0.5373], ["C", "2i", 0.2328, 0.3665, 0.8543], ["C", "2i", 0.2476, 0.9915, 0.4884], ["C", "2i", 0.3293, 0.6277, 0.2175], ["C", "2i", 0.4775, 0.6875, 0.1645], ["O", "2i", 0.2296, 0.3594, 0.3843], ["O", "2i", 0.35, 0.12, 0.5235], ["O", "2i", 0.3776, 0.4139, 0.81], ["O", "2i", 0.3934, 0.6279, 0.3555], ["N", "2i", 0.0232, 0.6859, 0.4279], ["N", "2i", 0.0385, 0.0193, 0.2657], ["N", "2i", 0.1237, 0.2184, 0.7727], ["N", "2i", 0.2056, 0.6299, 0.6226], ["N", "2i", 0.2684, 0.8748, 0.5669], ["H", "2i", 0.129, 0.5214, 0.6045], ["H", "2i", 0.175, 0.0599, 0.9131], ["H", "2i", 0.1433, 0.4631, 0.8508], ["H", "2i", 0.2167, 0.703, 0.1952], ["H", "2i", 0.2783, 0.3417, 0.9545], ["H", "2i", 0.2765, 0.5037, 0.169], ["H", "2i", 0.2842, 0.3005, 0.454], ["H", "2i", 0.3063, 0.4605, 0.3932], ["H", "2i", 0.3138, 0.6586, 0.7043], ["H", "2i", 0.3761, 0.896, 0.6513], ["H", "2i", 0.4233, 0.6846, 0.0583], ["H", "2i", 0.4693, 0.7287, 0.3977], ["H", "2i", 0.4715, 0.1875, 0.7875], ["Cl", "2i", 0.0464, 0.7248, 0.9462], ["Cl", "2i", 0.4187, 0.1389, 0.1634]], "relaxed_in": "r²SCAN+rVV10", "starting_structure": "a measured one from the Crystallography Open Database"}, "values": {"band_gap_eV": 4.33, "gap_type": "indirect, but nearly direct", "valence_top_at": "zone-boundary point k = (0.5, 0, −0.5)", "conduction_bottom_at": "zone-boundary point k = (0, 0, 0.5)", "least_direct_gap_eV": 4.34, "least_direct_gap_at": "zone-boundary point k = (0, 0, 0.5)", "band_gap_with_spin_orbit_eV": 4.33}, "ground_state": {"method": "r²SCAN+rVV10", "program": "dft", "energy_above_hull_meV_per_atom": 167, "band_gap_eV": 3.53, "magnetic_order": "none"}, "notes_on_the_results": {"notes": ["Spin–orbit coupling doesn't change the gap in r²SCAN on this structure, and so is taken not to change HSE06's.", "The remaining notes are on the crystal's structure and ground state.", "Its volume ends 5% smaller than in the measured structure from which it began. The calculation leaves out thermal and zero-point expansion."]}, "run_times": {"this_property": ["HSE06 single point with band energies (66 atoms, 12 k-points, bands at 6 k-points): 41 s on 32 vCPUs (Intel Xeon).", "r²SCAN single point, 2 runs (66 atoms): 11 s (18 k-points) and 39 s (72 k-points) on 16 vCPUs (Intel Xeon).", "r²SCAN single point with band energies, 2 runs (66 atoms, 18 k-points): 27 s (bands at 44 k-points) and 76 s (bands at 82 k-points) on 16 vCPUs (Intel Xeon).", "r²SCAN+SOC single point with band energies (66 atoms, 18 k-points, with a search for the band edges over many further k-points): 86 s on 16 vCPUs (Intel Xeon).", "Together these used 86 vCPU-minutes.", "Of these, the runs added for a study of the band edges with spin–orbit coupling (methods run: r²SCAN, r²SCAN+SOC) used 64 vCPU-minutes.", "A calculation may also rest on runs that weren't added for it."]}}